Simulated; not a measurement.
{"formula": "Ca2Au6Zn9", "space_group": "P6/mmm", "property": "relaxed structure and formation energy", "method": {"name": "r²SCAN", "program": "dft", "known_error": "On alloys and other crystals with few anions or none in our tests, it missed measured formation enthalpies by 0.05 eV per atom and volumes by 1.5% on average. Its competing phases and elements may have used any of our builds. Put on one zero, their energies agreed within 0.13 meV per atom in nine of ten, but about one magnetic run in fifty ended in another state."}, "notes": ["A learned potential took the relaxation's first steps, and DFT finished it. No distortion of lower symmetry was looked for, except any that an order of spins or orbitals brings, so the crystal may be unstable against one.", "The values with spin–orbit coupling rest on a further run, with no atom moved. All the others leave it out.", "The hull is built from a list of measured and predicted phases of these elements, in the same method. Most of those were relaxed by a learned potential and then loosely by DFT, which in a few left the potential's cell as it was.", "In our tests the cohesive energies of 22 transition metals missed by 0.4 eV per atom on average, and a compound carries its elements' errors in proportion.", "The states at the Fermi level are averaged over about 0.1 eV.", "A label such as Au1 counts that element's sites, in the structure's order.", "The formation energy is relative to fcc Ca, fcc Au and hcp Zn.", "Our list of phases has no other structure of this formula, so none was compared."], "structure": {"cell": {"a": 5.373, "c": 12.981}, "sites": [["Ca", "2e", 0, 0, 0.3386], ["Au", "2c", "1/3", "2/3", 0], ["Au", "4h", "1/3", "2/3", 0.3298], ["Zn", "3g", 0.5, 0, 0.5], ["Zn", "6i", 0.5, 0, 0.162]], "relaxed_in": "r²SCAN", "before_relaxation": {"source": "a calculated one from the Alexandria database", "space_group": "P6/mmm", "cell": {"a": 5.418, "c": 13.232}, "sites": [["Ca", "2e", 0, 0, 0.3331], ["Au", "2c", "1/3", "2/3", 0], ["Au", "4h", "1/3", "2/3", 0.3302], ["Zn", "3g", 0.5, 0, 0.5], ["Zn", "6i", 0.5, 0, 0.1615]]}}, "values": {"formation_energy_eV_per_atom": -0.33, "energy_above_hull_meV_per_atom": 81, "cohesive_energy_eV_per_atom": 2.56, "band_gap_eV": 0.0, "states_at_fermi_level_per_eV_per_atom": 0.37, "unenhanced_sommerfeld_coefficient_mJ_per_K2_per_mol_of_atoms": 0.88, "density_g_per_cm3": 9.47, "volume_Å3_per_atom": 19.09, "magnetic_order": "none", "formation_energy_with_spin_orbit_eV_per_atom": -0.34, "band_gap_with_spin_orbit_eV": 0.0, "states_at_fermi_level_with_spin_orbit_per_eV_per_atom": 0.38, "dimensions_of_bonding": 3, "is_polar": false, "nearest_neighbours_Å": {"Au–Zn": 2.61, "Zn–Zn": 2.69, "Ca–Au": 3.1}, "neighbours": {"Ca": "6 Au at 3.10 Å and 12 Zn (6 at 3.41 and 6 at 3.53 Å)", "Au1": "6 Zn at 2.61 Å and 3 Au at 3.10 Å", "Au2": "6 Zn (3 at 2.67 and 3 at 2.70 Å), 3 Au at 3.10 Å and 3 Ca at 3.10 Å", "Zn1": "4 Zn at 2.69 Å, 4 Au at 2.70 Å and 4 Ca at 3.41 Å [icosahedron]", "Zn2": "4 Au (2 at 2.61 and 2 at 2.67 Å), 4 Zn at 2.69 Å and 2 Ca at 3.53 Å"}, "lowest_mixture_of_other_formulas": [{"formula": "CaAu2Zn4", "space_group": "P4_2/mnm", "share_of_atoms": 0.618, "formation_energy_eV_per_atom": -0.439, "structure_is_from": "Alexandria"}, {"formula": "CaAu6Zn6", "space_group": "Immm", "share_of_atoms": 0.382, "formation_energy_eV_per_atom": -0.368, "structure_is_from": "OQMD"}], "energy_above_that_mixture_meV_per_atom": 81}, "notes_on_the_results": {"notes": ["No lower state came from starting with parallel spins."]}, "run_times": {"relaxation_and_ground_state": ["The learned potential PET-MAD, first guess at the structure, which DFT may not use (17 atoms): 15 s on 4 vCPUs (AMD EPYC).", "r²SCAN single point, 5 runs (17 atoms): from 23 s (50 k-points, spin-polarised) to 78 s (324 k-points) on 4 vCPUs (Intel Xeon), summing to 3.5 min.", "r²SCAN relaxation (17 atoms, 147 k-points, 5 steps): 12 s on 16 vCPUs (Intel Xeon).", "r²SCAN single point with band energies (17 atoms, 192 k-points, bands at 71 k-points): 20 s on 16 vCPUs (Intel Xeon).", "r²SCAN single point with density of states (17 atoms, 108 k-points, 864-point k-mesh for the density of states): 18 s on 16 vCPUs (Intel Xeon).", "r²SCAN+SOC single point with density of states (17 atoms, 108 k-points, 864-point k-mesh for the density of states): 84 s on 16 vCPUs (Intel Xeon).", "Together these used 51 vCPU-minutes."]}}